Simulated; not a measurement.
{"formula": "Ti4Ru3Rh", "space_group": "Pmmm", "property": "optical response and colour of a metal", "method": {"name": "r²SCAN", "program": "dft", "known_error": "In our tests on 21 metals, its reflectance near 633 nm missed the measured one by 4 percentage points in the median, but by 19 to 28 in copper, TiN and AuAl₂, and in an earlier test by 38 in VN."}, "notes": ["The spectrum is that of independent particles, without local fields or spin–orbit coupling. The free electrons' damping isn't calculated, but taken as 0.1 eV. The transitions between bands are smeared by 0.1 eV, and their lifetimes, which would smooth peaks and dips, are left out.", "A reflectance is a flat surface's at normal incidence, and the colour is that of its mirror reflection in daylight. They and ε are means over polarisations. The film is free-standing and has that mean ε, and the sunlight is AM1.5G. The sphere is far smaller than the wavelength, and a value for a range is a mean over photon energy.", "The lowest plasmon is taken as the first energy at which ε₁ rises through zero with an ε₂ under 2, or under 5 if that zero is sharp. The strongest peak of energy loss can lie far higher. Over 8 eV ε₁ often grazes zero, so the plasmon can be many eV wide, and another zero could have counted. Its energy hasn't been tested against measurement."], "values": {"unscreened_plasma_energy_of_free_electrons_eV": 4.15, "least_unscreened_plasma_energy_over_polarisations_eV": 3.49, "polarisation_of_plasmon_and_onset": "along a", "lowest_plasmon_eV": 10.85, "interband_onset_eV": null, "reflectance_percent": {"450 nm": 61, "550 nm": 55, "633 nm": 55, "650 nm": 55}, "permittivity_at_633_nm": {"ε1": 14, "ε2": 29}, "interband_ε2": {"0.5 eV": 45, "0.75 eV": 36, "1 eV": 26, "1.25 eV": 24, "1.5 eV": 24, "2 eV": 29, "3 eV": 29, "5 eV": 15}, "colour_CIELAB": {"L*": 79, "a*": 2, "b*": -4, "C*": 5}, "sunlight_absorbed_by_an_opaque_piece_percent": 43, "daylight_through_a_10_nm_film_percent": 14, "width_of_hyperbolic_range_eV": 0.0, "absorption_of_a_small_sphere_in_water_um2_per_um3": {"400 to 700 nm": 7.1, "700 to 1350 nm": 3.8}, "mean_interband_ε2_from_800_to_2500_nm": 30}, "structure": {"cell": {"a": 3.089, "b": 4.33, "c": 8.652}, "sites": [["Ti", "1a", 0, 0, 0], ["Ti", "1c", 0, 0, 0.5], ["Ti", "2r", 0, 0.5, 0.2464], ["Ru", "1f", 0.5, 0.5, 0], ["Ru", "2s", 0.5, 0, 0.2519], ["Rh", "1h", 0.5, 0.5, 0.5]], "relaxed_in": "r²SCAN", "starting_structure": "a calculated one from the Alexandria database"}, "ground_state": {"method": "r²SCAN", "program": "dft", "energy_above_hull_meV_per_atom": 7, "magnetic_order": "none"}, "notes_on_the_results": {"notes": ["The free electrons' plasma energy is 4.15 eV (4.6 along a, 4.3 along b and 3.5 along c). The plasmon is given for light polarised along a, where the crystal conducts best. That polarisation's ε₁ first rises through zero at 0.92 eV, but with an ε₂ of 26 that is too damped to count as a plasmon. The lowest zero that is sharp, or has little loss, is the plasmon at 10.85 eV.", "Up to 8 eV, the mean ε₂ of the transitions between bands has a local peak of 36 at 2.8 eV. For light polarised along a, the ε₂ of the transitions between bands is already over 1 at 0.3 eV, the lowest energy that is looked at, so no onset is given. A clear window, in which it stays under 1 just above the plasmon, is looked for only where the plasmon lies under 5 eV.", "The absorption of a small sphere of it in water has no strong, clear peak between 0.5 and 5 eV, but rises to 31 μm² per μm³ by 5 eV. The sphere's plasmon needs ε₁ near −3.5 and a small ε₂.", "From 2.85 eV to 3.28 eV, ε₁ is negative for one polarisation and positive for another, and that is the widest of several such stretches. But to count as hyperbolic it has to be larger in size than ε₂ in both, and no such range is 0.05 eV wide. Within that stretch it comes nearest at 2.91 eV, where ε is 1.8 + 33i along a, −1.1 + 31i along b and −1.9 + 32i along c."]}, "run_times": {"this_property": ["r²SCAN single point with independent-particle optics (8 atoms, 512 k-points, 136 bands, k·p interpolation between the k-points): 2.3 min on 4 vCPUs (AMD EPYC)."]}}